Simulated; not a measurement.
{"material": "amorphous SiO₂/largely crystalline HfO₂ with an oxide layer of 75% Ta and 25% Ba", "family": "dipole layers between amorphous silica and largely crystalline hafnia", "design": {"dopant": "Ta", "codopant": "Ba", "share": 25}, "added_cations_1e14_per_cm2": {"Ba": 1.81, "Ta": 5.44}, "method": "Learned potentials made this structure. NEP89 quenched the two films, and PET-MAD relaxed them, and then, with every mass set to 25 u, melted the middle of the stack at 5000 K, held it at 3200 K for 4.5 ps, cooled it to 1400 K in 9 ps and then to 100 K, and relaxed it. r²SCAN at 500 eV (PAW, Γ point, dipole correction) then relaxed it for up to 12 steps, towards 0.12 eV/Å. Atoms tagged 0 stayed where the potentials put them, and those tagged 2 moved as one body. The undoped stacks' and crystalline oxides' values were calculated beforehand in the DFT code, with the same PAW files. A threshold shift is the vacuum step of a blank, which is the same stack with a layer of HfO₂, less this stack's.", "check_against_measurements": "This method missed its check: for six elements, differences between mean shifts were 0.32 V off, where 0.25 was allowed and predicting no change gives 0.44. That supports a large change's direction, and not its size. The other quantities are unchecked. No measured shift was compared for Ba.", "limits": "There is no silicon channel, gate metal or fixed charge, and the layer was put at the interface by hand. The potentials have no explicit long-range electrostatics. PET-MAD's energies favour large dipoles more than r²SCAN's do, so it probably exaggerates differences between layers. The slab's free faces can set its gap. The melt's height is fixed by an assumed volume for each oxide, which the added thickness mostly repeats.", "note": "This is one small glass. Its step scatters from glass to glass by 0.6 to 1.2 V, depending on the layer, so only the mean of many is a prediction. A state's shares are as the DFT code divides it among the atoms, and another division would give other shares.", "zero_of_the_shifts": "The blank only adds HfO₂ to HfO₂, which should shift nothing, yet its vacuum step lies 0.26 ± 0.05 V from that of the stack with no layer, for an unknown cause. So the zero of these shifts is unsure by about that much, and those from the blank were mostly more negative than the measured ones.", "threshold_shift_of_all_cells_V": {"mean": -0.51, "standard_error": 0.082, "cells": 127, "mean_from_the_stack_with_no_layer": -0.246}, "r2SCAN": {"vacuum_step_hafnia_less_silica_eV": -1.446, "slab_gap_eV": 4.065, "highest_filled_state_shares": {"O": 0.96, "Si": 0.01, "Hf": 0.01, "Ta": 0.02, "Ba": 0.0}, "lowest_empty_state_shares": {"O": 0.34, "Si": 0.0, "Hf": 0.04, "Ta": 0.61, "Ba": 0.0}, "threshold_shift_V": 0.679, "largest_force_left_eV_per_angstrom": 0.053, "dopants": {"Ba": {"effective_coordination_number": 5.02, "oxygen_bond_angstrom": 2.688, "share_of_its_oxygens_on_Si": 0.2, "share_of_its_oxygens_on_Hf": 0.5}, "Ta": {"effective_coordination_number": 5.21, "oxygen_bond_angstrom": 1.954, "share_of_its_oxygens_on_Si": 0.04, "share_of_its_oxygens_on_Hf": 0.62}}, "Si_O_Si_bridges": 46, "oxygens_on_one_Si": 4, "O_O_bonds": 0}, "structure_from_the_learned_potentials": {"cell_angstrom": [10.5, 10.5, 30.0], "elements": "O Si Si O O Si Si O O Si O O O O O O Si Si O O O O O Si O O O O O Si O O Si Si Si O O O O O Si O Si O O Si O Si O O O O O O Si Si Si O Si O Si O O O O O Si Si Si O O O O O Hf O O O O O Hf O Hf O Hf O O O O Hf O O O O O Hf O Hf Hf O Hf O O Hf Hf O O O O Hf O O Hf O O Hf Hf O Hf Hf O Hf Hf O O O Hf O O O O Hf O Hf O O Hf Hf O O O O O O O O O Ta O O O O Ta O Ta O O Ba O O O Ta Ta O Ba O O Ta O", "tags": "1000100101101101111100110000111110100111001011001001100111001011001001112222122121212212112222211222212112121122122112121111112121122112221111111111111111111111111111111", "positions_angstrom": [[2.128, 3.076, 10.871], [0.858, 0.258, 6.648], [0.683, 7.931, 6.3], [0.767, 7.976, 7.93], [5.22, 2.861, 15.423], [5.648, 7.048, 6.555], [1.409, 3.101, 6.713], [2.29, 5.794, 10.506], [6.904, 7.275, 5.502], [5.048, 1.433, 10.433], [7.656, 4.065, 16.086], [8.52, 2.298, 8.176], [4.996, 2.837, 11.212], [5.167, 0.1, 11.385], [2.857, 6.079, 8.02], [2.094, 9.511, 13.042], [1.108, 5.809, 11.581], [4.984, 3.83, 12.484], [8.93, 7.715, 11.302], [1.921, 8.857, 10.28], [10.346, 3.455, 6.455], [1.143, 9.414, 5.766], [3.575, 3.373, 13.186], [9.258, 9.322, 11.236], [4.306, 6.373, 5.899], [8.108, 4.556, 6.954], [7.948, 8.412, 7.587], [8.141, 2.042, 5.702], [7.782, 10.0, 11.434], [7.576, 2.567, 9.497], [7.805, 5.336, 11.669], [1.053, 7.281, 12.28], [4.843, 6.895, 11.533], [8.178, 8.204, 5.966], [6.309, 9.448, 11.108], [1.36, 10.481, 8.171], [1.685, 6.778, 5.772], [3.706, 1.472, 9.496], [6.252, 9.212, 9.53], [4.91, 5.447, 12.27], [8.206, 0.493, 6.256], [6.148, 6.028, 7.703], [7.877, 3.81, 12.239], [6.993, 0.261, 7.351], [1.412, 4.757, 12.768], [2.156, 8.445, 11.852], [1.627, 2.932, 8.3], [8.802, 3.104, 6.779], [9.968, 9.509, 9.763], [5.395, 8.51, 7.284], [6.852, 3.969, 9.205], [8.21, 2.775, 11.001], [4.679, 6.538, 9.954], [9.749, 0.4, 6.77], [2.838, 5.842, 6.426], [2.8, 2.837, 9.432], [8.794, 6.22, 10.736], [6.039, 7.978, 11.768], [6.639, 9.308, 8.019], [1.596, 1.596, 6.08], [2.084, 3.296, 12.475], [2.412, 4.269, 6.14], [3.572, 7.71, 12.068], [6.425, 1.445, 9.583], [9.667, 7.594, 5.777], [8.064, 9.692, 5.261], [3.458, 5.624, 9.412], [0.899, 9.18, 9.021], [7.376, 5.182, 8.271], [8.327, 6.119, 9.192], [10.24, 5.493, 10.821], [3.827, 4.073, 9.18], [4.583, 6.551, 22.927], [4.253, 8.301, 24.738], [3.104, 10.051, 24.312], [7.062, 4.801, 24.692], [0.774, 6.592, 19.06], [9.506, 8.304, 24.735], [7.104, 10.055, 22.733], [2.416, 1.608, 17.492], [0.441, 1.302, 23.206], [8.503, 1.22, 20.92], [5.697, 4.801, 23.214], [5.974, 9.924, 19.142], [3.107, 3.051, 24.31], [1.81, 4.807, 24.688], [0.988, 3.173, 19.056], [7.11, 6.545, 22.731], [3.909, 3.187, 19.268], [4.705, 1.158, 19.301], [4.58, 3.051, 22.919], [4.579, 10.054, 22.928], [9.832, 6.555, 22.922], [1.808, 1.302, 24.678], [9.505, 4.807, 24.739], [7.343, 10.053, 20.587], [8.473, 4.821, 20.845], [8.36, 6.552, 24.315], [5.696, 1.304, 23.217], [9.503, 1.297, 24.734], [8.359, 3.052, 24.32], [3.501, 9.906, 19.068], [1.855, 3.055, 22.726], [9.985, 1.249, 19.483], [2.274, 3.087, 20.648], [7.111, 3.052, 22.734], [0.762, 1.382, 21.076], [9.831, 3.056, 22.93], [8.504, 8.33, 20.681], [0.847, 0.403, 13.747], [9.825, 10.052, 22.917], [7.064, 8.301, 24.684], [9.983, 4.834, 19.348], [1.855, 10.049, 22.725], [1.86, 6.551, 22.726], [7.44, 2.968, 20.593], [7.434, 6.564, 20.592], [4.25, 1.306, 24.738], [2.068, 6.568, 20.616], [3.107, 6.55, 24.313], [9.859, 8.503, 17.247], [2.12, 10.025, 20.628], [10.022, 8.27, 19.258], [5.95, 4.735, 20.817], [0.714, 4.822, 21.035], [7.713, 1.374, 16.542], [0.446, 4.806, 23.211], [2.409, 3.572, 15.993], [1.812, 8.304, 24.682], [6.045, 6.732, 19.102], [8.956, 3.044, 19.219], [8.359, 10.051, 24.314], [7.061, 1.306, 24.693], [4.693, 8.324, 19.567], [5.991, 8.301, 21.136], [4.252, 4.797, 24.733], [0.445, 8.305, 23.207], [5.693, 8.303, 23.214], [10.263, 4.428, 17.177], [3.232, 1.276, 20.764], [8.741, 6.469, 18.946], [5.943, 1.277, 21.06], [4.91, 1.333, 17.238], [0.724, 8.237, 21.078], [2.628, 0.837, 14.867], [8.97, 3.688, 13.41], [6.449, 2.413, 18.883], [4.714, 4.98, 19.308], [5.567, 4.504, 17.697], [10.135, 10.194, 15.208], [3.26, 4.899, 20.843], [3.582, 6.561, 19.0], [0.917, 2.791, 17.051], [10.245, 1.305, 17.454], [9.307, 4.154, 15.232], [6.476, 3.565, 13.052], [3.257, 8.255, 20.966], [0.758, 7.642, 15.217], [0.682, 10.004, 19.273], [1.13, 2.144, 12.96], [8.668, 10.19, 18.834], [6.423, 2.673, 16.896], [3.515, 2.025, 15.951], [7.507, 9.188, 16.124], [7.351, 6.713, 16.749], [10.146, 9.981, 12.383], [9.493, 5.97, 15.027], [8.882, 10.189, 16.691], [0.021, 2.676, 15.32]]}, "structure_after_r2SCAN": {"cell_angstrom": [10.5, 10.5, 30.0], "elements": "O Si Si O O Si Si O O Si O O O O O O Si Si O O O O O Si O O O O O Si O O Si Si Si O O O O O Si O Si O O Si O Si O O O O O O Si Si Si O Si O Si O O O O O Si Si Si O O O O O Hf O O O O O Hf O Hf O Hf O O O O Hf O O O O O Hf O Hf Hf O Hf O O Hf Hf O O O O Hf O O Hf O O Hf Hf O Hf Hf O Hf Hf O O O Hf O O O O Hf O Hf O O Hf Hf O O O O O O O O O Ta O O O O Ta O Ta O O Ba O O O Ta Ta O Ba O O Ta O", "tags": "1000100101101101111100110000111110100111001011001001100111001011001001112222122121212212112222211222212112121122122112121111112121122112221111111111111111111111111111111", "positions_angstrom": [[2.215, 2.939, 10.841], [0.858, 0.258, 6.648], [0.683, 7.931, 6.3], [0.767, 7.976, 7.93], [5.426, 2.103, 15.436], [5.648, 7.048, 6.555], [1.409, 3.101, 6.713], [2.412, 5.615, 10.509], [6.904, 7.275, 5.502], [5.086, 1.386, 10.406], [7.863, 3.334, 16.124], [8.52, 2.298, 8.176], [5.054, 2.797, 11.176], [5.198, 0.068, 11.38], [2.857, 6.079, 8.02], [2.037, 9.268, 13.052], [1.168, 5.61, 11.502], [5.069, 3.783, 12.45], [9.022, 7.632, 11.327], [1.908, 8.781, 10.267], [10.346, 3.455, 6.455], [1.143, 9.414, 5.766], [3.662, 3.367, 13.161], [9.285, 9.257, 11.247], [4.306, 6.373, 5.899], [8.108, 4.556, 6.954], [7.948, 8.412, 7.587], [8.141, 2.042, 5.702], [7.804, 9.915, 11.439], [7.582, 2.563, 9.491], [8.059, 5.217, 11.827], [1.114, 7.066, 12.226], [4.897, 6.826, 11.48], [8.178, 8.204, 5.966], [6.325, 9.402, 11.107], [1.36, 10.481, 8.171], [1.685, 6.778, 5.772], [3.772, 1.41, 9.428], [6.256, 9.187, 9.527], [5.032, 5.405, 12.252], [8.206, 0.493, 6.256], [6.148, 6.028, 7.703], [7.992, 3.652, 12.3], [6.993, 0.261, 7.351], [1.375, 4.53, 12.692], [2.154, 8.29, 11.81], [1.627, 2.932, 8.3], [8.802, 3.104, 6.779], [9.973, 9.49, 9.772], [5.395, 8.51, 7.284], [6.852, 3.969, 9.205], [8.248, 2.715, 10.977], [4.753, 6.437, 9.91], [9.749, 0.4, 6.77], [2.838, 5.842, 6.426], [2.849, 2.766, 9.378], [8.883, 6.132, 10.76], [6.071, 7.922, 11.747], [6.639, 9.308, 8.019], [1.596, 1.596, 6.08], [2.19, 3.12, 12.45], [2.412, 4.269, 6.14], [3.603, 7.617, 11.977], [6.465, 1.41, 9.569], [9.667, 7.594, 5.777], [8.064, 9.692, 5.261], [3.526, 5.539, 9.356], [0.899, 9.18, 9.021], [7.376, 5.182, 8.271], [8.279, 6.095, 9.26], [10.332, 5.407, 10.65], [3.879, 3.993, 9.077], [4.804, 5.736, 22.966], [4.473, 7.486, 24.777], [3.325, 9.236, 24.351], [7.282, 3.986, 24.73], [0.971, 5.782, 19.101], [9.726, 7.489, 24.774], [7.325, 9.24, 22.771], [2.611, 0.821, 17.543], [0.661, 0.486, 23.244], [8.723, 0.406, 20.98], [5.918, 3.985, 23.252], [6.177, 9.112, 19.177], [3.328, 2.236, 24.348], [2.03, 3.992, 24.727], [1.213, 2.393, 19.081], [7.331, 5.73, 22.769], [4.111, 2.382, 19.322], [4.918, 0.355, 19.344], [4.801, 2.236, 22.958], [4.799, 9.239, 22.966], [10.052, 5.74, 22.961], [2.029, 0.486, 24.717], [9.726, 3.992, 24.777], [7.55, 9.254, 20.622], [8.684, 4.032, 20.879], [8.581, 5.736, 24.354], [5.916, 0.488, 23.256], [9.724, 0.482, 24.772], [8.579, 2.237, 24.359], [3.706, 9.102, 19.113], [2.076, 2.24, 22.764], [10.185, 0.43, 19.532], [2.488, 2.277, 20.688], [7.331, 2.237, 22.773], [0.983, 0.576, 21.105], [10.052, 2.24, 22.969], [8.718, 7.535, 20.692], [0.862, 0.186, 13.831], [10.045, 9.236, 22.956], [7.284, 7.486, 24.723], [10.183, 4.035, 19.392], [2.076, 9.233, 22.764], [2.08, 5.736, 22.764], [7.662, 2.158, 20.64], [7.643, 5.771, 20.623], [4.47, 0.491, 24.776], [2.272, 5.757, 20.656], [3.328, 5.735, 24.352], [10.058, 7.777, 17.258], [2.328, 9.218, 20.661], [10.231, 7.457, 19.271], [6.161, 3.925, 20.861], [0.93, 4.008, 21.073], [7.917, 0.636, 16.597], [0.666, 3.99, 23.25], [2.61, 2.869, 16.122], [2.032, 7.488, 24.721], [6.241, 5.916, 19.148], [9.186, 2.23, 19.291], [8.579, 9.236, 24.353], [7.282, 0.49, 24.732], [4.895, 7.514, 19.618], [6.206, 7.491, 21.17], [4.472, 3.982, 24.771], [0.665, 7.49, 23.246], [5.914, 7.488, 23.252], [10.426, 3.589, 17.236], [3.45, 0.469, 20.804], [8.938, 5.674, 18.967], [6.161, 0.469, 21.093], [5.122, 0.592, 17.287], [0.934, 7.428, 21.103], [2.75, 0.309, 14.878], [9.049, 3.245, 13.449], [6.674, 1.633, 18.93], [4.918, 4.177, 19.366], [5.739, 3.702, 17.733], [10.276, 9.561, 15.219], [3.479, 4.096, 20.899], [3.774, 5.748, 19.044], [1.11, 1.988, 17.107], [10.448, 0.517, 17.492], [9.522, 3.48, 15.302], [6.543, 3.5, 13.058], [3.467, 7.444, 21.01], [0.924, 7.191, 15.092], [0.887, 9.193, 19.303], [1.412, 1.868, 12.983], [8.851, 9.42, 18.866], [6.618, 1.93, 16.941], [3.717, 1.339, 16.021], [7.702, 8.452, 16.099], [7.541, 6.011, 16.745], [10.143, 9.945, 12.398], [9.753, 5.288, 15.217], [9.058, 9.451, 16.715], [0.207, 1.908, 15.302]]}, "run_times": ["melt and quench of 2 cells with the learned potential PET-MAD, 64 runs (169 atoms): 2,035 to 5,130 s each on 4 vCPUs (AMD EPYC, Intel Xeon).", "r²SCAN relaxation, 128 runs (169 atoms): 124 to 1,449 s each on 16 vCPUs (AMD EPYC, Intel Xeon).", "HSE06 single point, 4 runs (169 atoms): 440 to 736 s each on 16 vCPUs (AMD EPYC, Intel Xeon)."]}